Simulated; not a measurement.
{"formula": "Ni2Pt3Zn4", "space_group": "C2/m", "property": "magnetic ground state among collinear orders", "method": {"name": "r²SCAN", "program": "dft", "known_error": "On metals of V to Ni other than oxides and halides in our tests, it told rightly whether a magnet has a net moment or is an antiferromagnet in 82 of 96, made strong magnets' net moments 14% too large on average, and gave moments to 13 of 22 that have no magnetic order. Its competing phases and elements may have used any of our builds. Put on one zero, their energies agreed within 0.13 meV per atom in nine of ten, but about one magnetic run in fifty ended in another state."}, "notes": ["The moments are spins alone, and a site's is that within a sphere whose radius is about 0.4 of its atom's shortest bond.", "The values with spin–orbit coupling rest on a further run, with no atom moved and the spins started along c. All the others leave it out.", "Plain r²SCAN's moments in the antiferromagnetic metals that we tested were about right where the measured ones are large, but 1 to 2 μB too high where those are about 2 μB or less. Plain r²SCAN also gives moments, small or large, to many metals that have no magnetic order."], "caution": "Some of these results are doubtful; see the notes after them.", "values": {"magnetic_order": "antiferromagnetic", "kind_of_order_is_decided_in_this_method": false, "net_moment_μB_per_formula_unit": 0.0, "site_moments_μB": {"Ni": [0.22, -0.22]}, "with_spin_orbit": {"sizes_of_spin_moments_μB": {"Ni": 0.18}}, "without_it_on_the_same_k_points": {"sizes_of_spin_moments_μB": {"Ni": 0.24}}, "list_of_orders": [{"order": "the ground state's order (spins opposed in all of the Ni–Ni pairs at 4.49 Å and none at 4.69 Å)", "energy_meV_per_magnetic_atom": -1.6}, {"order": "spins opposed in all of the Ni–Ni pairs at 4.49 Å and all at 4.69 Å", "energy_meV_per_magnetic_atom": -0.6}, {"order": "parallel spins", "energy_meV_per_magnetic_atom": 0}, {"order": "no moments", "energy_meV_per_magnetic_atom": 0.7}]}, "structure": {"cell": {"a": 8.237, "b": 3.82, "c": 7.923, "beta": 105.36}, "sites": [["Ni", "4i", 0.3334, 0, 0.7803], ["Pt", "2a", 0, 0, 0], ["Pt", "4i", 0.3305, 0, 0.4266], ["Zn", "4i", 0.0058, 0, 0.3315], ["Zn", "4i", 0.3338, 0, 0.1054]], "relaxed_in": "r²SCAN", "starting_structure": "a calculated one from the Alexandria database"}, "ground_state": {"method": "r²SCAN", "program": "dft", "energy_above_hull_meV_per_atom": 88}, "notes_on_the_results": {"notes": ["By their coarse meshes of k-points, the list's energies can be several meV off.", "The magnetic order is undecided, since the lowest states are too close to rank with confidence. The values are for one of them. Spins are parallel out to 3.82 Å, and opposed in all of the Ni–Ni pairs at 4.49 Å and in all at 4.54 Å. DFT often gives a metal weak moments that the real one lacks, so this one's may not be real.", "This is the lowest state found from 13 collinear starts. The list's distances and energies, per Ni, are from rougher runs with fewer k-points, on the structure relaxed from parallel spins. With the full k-points, and relaxed only where that promised a gain, this state lies 1.1 meV per Ni below parallel spins. Relaxing this order promised next to no gain, so its structure is the one to which the parallel start relaxed."]}}